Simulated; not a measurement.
{"formula": "TiNb2Ir5", "space_group": "Pbam", "property": "Bader charges", "method": {"name": "r²SCAN, with Bader's analysis of the density", "program": "our DFT code", "known_error": "In our tests on over 100 crystals, our DFT code's and VASP's mean charges of an element differed by 0.01 e in the median, and by about 0.3 e at most, in perchlorates, where our DFT code's match a calculation with all the electrons."}, "notes": ["Sites are numbered by element in the order of the structure's list, and are given only where an element's atoms differ by 0.05 e or more.", "A Bader charge is not an oxidation state: in a salt it's usually smaller, and in an alloy it also counts how the atoms share the space.", "Our own script averages the atoms' charges, and gives any maximum of the density on a bond between two like atoms of a non-metal or metalloid to those atoms.", "Electrons between the atoms, as in an electride, count as an atom's unless the density has a maximum there.", "The values leave out spin–orbit coupling."], "values": {"mean_charges_e": {"Ti": 1.54, "Nb": 1.53, "Ir": -0.92}, "charges_of_unlike_sites_e": {"Ir1": -0.96, "Ir2": -0.82, "Ir3": -1.01}, "mean_basin_volumes_Å3": {"Ti": 8.9, "Nb": 11.7, "Ir": 17.9}}, "structure": {"cell": {"a": 5.558, "b": 11.042, "c": 3.964}, "sites": [["Ti", "2a", 0, 0, 0], ["Nb", "4h", 0.2077, 0.3634, 0.5], ["Ir", "2c", 0, 0.5, 0], ["Ir", "4g", 0.0272, 0.7523, 0], ["Ir", "4h", 0.2268, 0.1177, 0.5]], "relaxed_in": "r²SCAN", "starting_structure": "a calculated one from the Alexandria database"}, "ground_state": {"method": "r²SCAN", "program": "our DFT code", "energy_above_hull_meV_per_atom": 59, "magnetic_order": "none"}, "run_times": {"this_property": ["Our DFT code, r²SCAN single point with Bader charges (16 atoms, 378 k-points): 43 s on 16 vCPUs (Intel Xeon)."]}}